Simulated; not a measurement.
{"formula": "SrUO4", "space_group": "R-3m", "property": "electronic permittivity and Born charges", "method": {"name": "HSE06 perturbation theory, with the ions held, on the structure from r²SCAN", "program": "dft", "known_error": "In our tests of HSE06 on 19 crystals without moments, the electronic permittivity was typically 2% from the measured one, and at worst 35% too low, but no tested crystal had Pa or a heavier actinide."}, "notes": ["The indices and the reflectance, at normal incidence, hold well below the gap and above the vibrations, and the polarisability is by Clausius and Mossotti's relation. A single permittivity is a mean over directions, and the single index and the reflectance follow from the mean electronic permittivity. The principal indices are listed lowest first, and the birefringence is their spread.", "Tensors have x along a and y in the plane of a and b, and a Born tensor is that of the atom at its site's listed position, with a row for each direction of the field. An element's sites are numbered in the structure's order.", "The structure's stability wasn't tested in HSE06.", "The values leave out spin–orbit coupling.", "The remaining notes are on the crystal's structure and ground state.", "Where empty 5f levels set the gap, that in r²SCAN can be far narrower than a hybrid functional's, and we haven't tested it against measurement.", "With spin–orbit coupling a gap in r²SCAN is usually too narrow, so it needn't be nearer the real one than the gap without."], "structure": {"cell": {"a": 3.921, "c": 18.556}, "sites": [["Sr", "3a", 0, 0, 0], ["U", "3b", 0, 0, 0.5], ["O", "6c", 0, 0, 0.1402], ["O", "6c", 0, 0, 0.3938]], "relaxed_in": "r²SCAN", "starting_structure": "a calculated one from the Materials Project"}, "values": {"electronic_permittivity": 4.88, "refractive_index": 2.21, "principal_refractive_indices": [2.069, 2.277, 2.277], "birefringence": 0.208, "reflectance_below_the_gap": 0.142, "electronic_polarisability_Å3_per_formula_unit": 11.1, "electronic_permittivity_tensor": [[5.19, 0, 0], [0, 5.19, 0], [0, 0, 4.28]], "born_charges_e": [{"site": "Sr", "mean": 2.72, "tensor": [[2.28, 0, 0], [0, 2.28, 0], [0, 0, 3.62]]}, {"site": "U", "mean": 6.85, "tensor": [[7.33, 0, 0], [0, 7.33, 0], [0, 0, 5.89]]}, {"site": "O1", "mean": -2.63, "tensor": [[-3.44, 0, 0], [0, -3.44, 0], [0, 0, -1.01]]}, {"site": "O2", "mean": -2.16, "tensor": [[-1.36, 0, 0], [0, -1.36, 0], [0, 0, -3.75]]}]}, "ground_state": {"method": "r²SCAN", "program": "dft", "energy_above_hull_meV_per_atom": 0, "magnetic_order": "none"}, "run_times": {"this_property": ["HSE06 single point (6 atoms, 49 k-points): 12 s on 16 vCPUs (AMD EPYC).", "HSE06 DFPT permittivity and Born charges with their ground state (6 atoms, 49 k-points, 128-point k-mesh for the field's response in a reduced basis, 576-point k-mesh for the sum of the electric susceptibility, 3×3×3 k-mesh for the exact exchange in that response): 10 min on 16 vCPUs (AMD EPYC).", "Together these used 2.7 vCPU-hours."]}}